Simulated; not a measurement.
{"formula": "Zn2PtBr8", "space_group": "C2/m", "property": "Bader charges", "method": {"name": "r²SCAN+rVV10, with Bader's analysis of the density", "program": "our DFT code", "known_error": "In our tests on over 100 crystals, our DFT code's and VASP's mean charges of an element differed by 0.01 e in the median, and by about 0.3 e at most, in perchlorates, where our DFT code's match a calculation with all the electrons."}, "notes": ["Sites are numbered by element in the order of the structure's list, and are given only where an element's atoms differ by 0.05 e or more.", "A Bader charge is not an oxidation state: in a salt it's usually smaller, and in an alloy it also counts how the atoms share the space.", "Our own script averages the atoms' charges, and gives any maximum of the density on a bond between two like atoms of a non-metal or metalloid to those atoms.", "The values leave out spin–orbit coupling.", "The remaining notes are on the crystal's structure and ground state.", "In our tests on compounds of Rh, Ir, Pd, Pt or Au with oxygen or a halogen, the gap in r²SCAN+rVV10 was typically 30 to 50% narrower than HSE06's, which may itself be too wide.", "With spin–orbit coupling a gap in r²SCAN+rVV10 is usually too narrow, so it needn't be nearer the real one than the gap without."], "values": {"mean_charges_e": {"Zn": 1.02, "Pt": 0.62, "Br": -0.33}, "charges_of_unlike_sites_e": {"Br1": -0.28, "Br2": -0.5, "Br3": -0.27}, "mean_basin_volumes_Å3": {"Zn": 13.4, "Pt": 16.3, "Br": 33.8}}, "structure": {"cell": {"a": 13.454, "b": 7.391, "c": 6.334, "beta": 91.14}, "sites": [["Zn", "4i", 0.1636, 0, 0.4372], ["Pt", "2a", 0, 0, 0], ["Br", "4i", 0.1636, 0, 0.8217], ["Br", "4i", 0.3326, 0, 0.3703], ["Br", "8j", 0.0682, 0.2355, 0.2453]], "relaxed_in": "r²SCAN+rVV10", "starting_structure": "a calculated one from the Alexandria database"}, "ground_state": {"method": "r²SCAN+rVV10", "program": "our DFT code", "energy_above_hull_meV_per_atom": 30, "magnetic_order": "none"}, "run_times": {"this_property": ["Our DFT code, r²SCAN+rVV10 single point with Bader charges (11 atoms, 120 k-points): 21 s on 16 vCPUs (Intel Xeon)."]}}